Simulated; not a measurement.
{"material": "amorphous Si₀.₆Al₀.₄O₁.₈ on 4H-SiC", "family": "amorphous insulators on GaN and silicon carbide", "design": {"channel": "4H-SiC", "host": "Si", "guest": "Al", "share": 0.4, "nitrogen": 0}, "what": "one periodic stack of amorphous Si₀.₆Al₀.₄O₁.₈ and 4H-SiC(0001), with two interfaces", "formula": "Al16C120H24O84Si144", "method": "Quenched from the melt with the learned potential PET-MAD, and partly relaxed in r²SCAN with the channel's inner planes held. The barriers use this stack's line-up, HSE06 edges for the channel, and dielectric-dependent PBE0 edges for the vibrating glass. The channel is two mirrored halves, whose backs are capped with hydrogen and face each other across a gap.", "check_against_measurements": {"summary": "Barriers for holes were compared with 18 photoemission values from three groups, mostly of simple oxides on GaN. A change of insulator within one group's values was 0.63 eV off, against 1.03 eV for predicting no change, but among the metal oxides alone it was hardly better than predicting no change. Barriers for electrons failed the same check (1.6 eV off, no better than no change), and oxynitrides, the interface's own dipole and the other properties are unchecked.", "properties": {"barrier for holes": {"bar": "missed, with an error in a change of 0.63 eV, where 0.5 was allowed and predicting no change gives 1.03", "least_change_taken_as_resolved": "0.65 eV"}}, "failed": {"barrier for electrons": "an error in a change of 1.63 eV, against a bar of 0.50 and 1.60 for predicting no change"}}, "known_limit": "Against 12 measured cases on GaN and SiC, ten of this method's conduction edges were within about 0.8 eV, as often high as low. MgO's was about 3 eV too low, and that of an oxide of Al and Ti 1.5 eV too high. So a change in the barrier for electrons between insulators was no better than predicting none.", "caveats": ["By our own rule, a cell is partly crystallised if its cations' strongest Bragg peak is over half a perfect crystal's. Glassy ones have 0.15 to 0.4 of it, and some lie between.", "The hybrid's gaps of these glasses can miss those of real films by about 2 eV either way. Silica's is 9.9 eV against a measured 8.9 (Afanas'ev and Stesmans, 2000), and MgO's barriers on GaN are 2.3 eV for holes and 0.1 for electrons, against a measured 1.2 and 2.8 (Supardan and colleagues, 2019)."], "against_photoemission": "This very pair wasn't compared. In the check's SiO₂ on 4H-SiC, the insulator's conduction edge over the channel's valence edge is 0.13 eV above one group's measured value, and the barrier for holes is 0.88 eV above one group's measured value. This design may miss by another amount.", "quench_ps": 13.8, "partly_crystallised": false, "strongest_bragg_peak_of_the_cations": 0.302, "barriers_ev": {"electrons": 1.326, "holes": 4.244}, "r2scan_gap_at_one_k_point_ev": 2.348, "largest_force_left_ev_angstrom": 0.077, "structure_from_learned_potential": {"lattice_angstrom": [[9.228, 5.328, 0.0], [-9.228, 5.328, 0.0], [0.0, 0.0, 47.244]], "sites_fractional": [["Si", 0.9978, 0.5052, 0.5774], ["Si", 0.1723, 0.8384, 0.5798], ["Si", 0.9975, 0.0057, 0.5794], ["Si", 0.1646, 0.3425, 0.5805], ["Si", 0.3322, 0.6726, 0.5818], ["Si", 0.3321, 0.1691, 0.5796], ["Si", 0.498, 0.5039, 0.58], ["Si", 0.6641, 0.8371, 0.5798], ["Si", 0.5058, 0.0072, 0.5845], ["Si", 0.6632, 0.338, 0.5812], ["Si", 0.8365, 0.6773, 0.5826], ["Si", 0.8354, 0.1721, 0.5787], ["C", 0.1666, 0.6705, 0.5661], ["C", 0.3389, 0.0058, 0.5676], ["C", 0.1657, 0.1727, 0.5676], ["C", 0.3319, 0.5059, 0.5674], ["C", 0.4986, 0.839, 0.5678], ["C", 0.4972, 0.3355, 0.5662], ["C", 0.668, 0.6711, 0.5676], ["C", 0.8325, 0.0042, 0.5662], ["C", 0.6679, 0.1716, 0.5682], ["C", 0.8302, 0.507, 0.5676], ["C", 0.0031, 0.8401, 0.5676], ["C", 0.9991, 0.3373, 0.5651], ["Si", 0.1672, 0.6675, 0.5266], ["Si", 0.3353, 0.0011, 0.5274], ["Si", 0.1667, 0.168, 0.527], ["Si", 0.3329, 0.5012, 0.5272], ["Si", 0.4992, 0.8346, 0.5276], ["Si", 0.4994, 0.3333, 0.5268], ["Si", 0.6671, 0.6672, 0.5274], ["Si", 0.8331, 0.0006, 0.5264], ["Si", 0.666, 0.1669, 0.5275], ["Si", 0.832, 0.5016, 0.5272], ["Si", 0.0002, 0.834, 0.5272], ["Si", 0.9999, 0.3337, 0.526], ["C", 0.1667, 0.5, 0.5136], ["C", 0.3333, 0.8333, 0.5136], ["C", 0.1667, 1.0, 0.5136], ["C", 0.3333, 0.3333, 0.5136], ["C", 0.5, 0.6667, 0.5136], ["C", 0.5, 0.1667, 0.5136], ["C", 0.6667, 0.5, 0.5136], ["C", 0.8333, 0.8333, 0.5136], ["C", 0.6667, 1.0, 0.5136], ["C", 0.8333, 0.3333, 0.5136], ["C", 0.0, 0.6667, 0.5136], ["C", 0.0, 0.1667, 0.5136], ["Si", 0.1667, 0.5, 0.4735], ["Si", 0.3333, 0.8333, 0.4735], ["Si", 0.1667, 1.0, 0.4735], ["Si", 0.3333, 0.3333, 0.4735], ["Si", 0.5, 0.6667, 0.4735], ["Si", 0.5, 0.1667, 0.4735], ["Si", 0.6667, 0.5, 0.4735], ["Si", 0.8333, 0.8333, 0.4735], ["Si", 0.6667, 1.0, 0.4735], ["Si", 0.8333, 0.3333, 0.4735], ["Si", 0.0, 0.6667, 0.4735], ["Si", 0.0, 0.1667, 0.4735], ["C", 0.1667, 0.6667, 0.4601], ["C", 0.3333, 0.0, 0.4601], ["C", 0.1667, 0.1667, 0.4601], ["C", 0.3333, 0.5, 0.4601], ["C", 0.5, 0.8333, 0.4601], ["C", 0.5, 0.3333, 0.4601], ["C", 0.6667, 0.6667, 0.4601], ["C", 0.8333, 0.0, 0.4601], ["C", 0.6667, 0.1667, 0.4601], ["C", 0.8333, 0.5, 0.4601], ["C", 0.0, 0.8333, 0.4601], ["C", 0.0, 0.3333, 0.4601], ["Si", 0.1667, 0.6667, 0.4202], ["Si", 0.3333, 0.0, 0.4202], ["Si", 0.1667, 0.1667, 0.4202], ["Si", 0.3333, 0.5, 0.4202], ["Si", 0.5, 0.8333, 0.4202], ["Si", 0.5, 0.3333, 0.4202], ["Si", 0.6667, 0.6667, 0.4202], ["Si", 0.8333, 0.0, 0.4202], ["Si", 0.6667, 0.1667, 0.4202], ["Si", 0.8333, 0.5, 0.4202], ["Si", 0.0, 0.8333, 0.4202], ["Si", 0.0, 0.3333, 0.4202], ["C", 1.0, 0.5, 0.407], ["C", 0.1667, 0.8333, 0.407], ["C", 0.0, 0.0, 0.407], ["C", 0.1667, 0.3333, 0.407], ["C", 0.3333, 0.6667, 0.407], ["C", 0.3333, 0.1667, 0.407], ["C", 0.5, 0.5, 0.407], ["C", 0.6667, 0.8333, 0.407], ["C", 0.5, 1.0, 0.407], ["C", 0.6667, 0.3333, 0.407], ["C", 0.8333, 0.6667, 0.407], ["C", 0.8333, 0.1667, 0.407], ["Si", 1.0, 0.5, 0.3669], ["Si", 0.1667, 0.8333, 0.3669], ["Si", 0.0, 0.0, 0.3669], ["Si", 0.1667, 0.3333, 0.3669], ["Si", 0.3333, 0.6667, 0.3669], ["Si", 0.3333, 0.1667, 0.3669], ["Si", 0.5, 0.5, 0.3669], ["Si", 0.6667, 0.8333, 0.3669], ["Si", 0.5, 1.0, 0.3669], ["Si", 0.6667, 0.3333, 0.3669], ["Si", 0.8333, 0.6667, 0.3669], ["Si", 0.8333, 0.1667, 0.3669], ["C", 0.1667, 0.6667, 0.3535], ["C", 0.3333, 0.0, 0.3535], ["C", 0.1667, 0.1667, 0.3535], ["C", 0.3333, 0.5, 0.3535], ["C", 0.5, 0.8333, 0.3535], ["C", 0.5, 0.3333, 0.3535], ["C", 0.6667, 0.6667, 0.3535], ["C", 0.8333, 0.0, 0.3535], ["C", 0.6667, 0.1667, 0.3535], ["C", 0.8333, 0.5, 0.3535], ["C", 0.0, 0.8333, 0.3535], ["C", 0.0, 0.3333, 0.3535], ["H", 0.1667, 0.6667, 0.3309], ["H", 0.3333, 0.0, 0.3309], ["H", 0.1667, 0.1667, 0.3309], ["H", 0.3333, 0.5, 0.3309], ["H", 0.5, 0.8333, 0.3309], ["H", 0.5, 0.3333, 0.3309], ["H", 0.6667, 0.6667, 0.3309], ["H", 0.8333, 0.0, 0.3309], ["H", 0.6667, 0.1667, 0.3309], ["H", 0.8333, 0.5, 0.3309], ["H", 0.0, 0.8333, 0.3309], ["H", 0.0, 0.3333, 0.3309], ["Si", 0.0003, 0.502, 0.0001], ["Si", 0.166, 0.8385, 0.0001], ["Si", 0.9991, 0.0022, 0.0018], ["Si", 0.1635, 0.3395, 0.9987], ["Si", 0.3394, 0.6744, 0.9978], ["Si", 0.3301, 0.1676, 0.0005], ["Si", 0.5043, 0.505, 1.0], ["Si", 0.6683, 0.8327, 0.0005], ["Si", 0.4986, 0.0051, 0.0005], ["Si", 0.6652, 0.3339, 0.9991], ["Si", 0.834, 0.669, 0.0024], ["Si", 0.8295, 0.1655, 0.0009], ["C", 0.1694, 0.6712, 0.0118], ["C", 0.331, 0.0025, 0.0141], ["C", 0.166, 0.1727, 0.013], ["C", 0.3343, 0.5039, 0.0116], ["C", 0.5025, 0.8378, 0.0126], ["C", 0.4982, 0.3344, 0.0124], ["C", 0.6667, 0.6678, 0.0152], ["C", 0.8326, 0.0005, 0.0136], ["C", 0.6663, 0.1696, 0.0138], ["C", 0.8329, 0.5, 0.0129], ["C", 0.0006, 0.8359, 0.0145], ["C", 0.9979, 0.3344, 0.0134], ["Si", 0.1677, 0.6678, 0.0527], ["Si", 0.3328, 0.0004, 0.0536], ["Si", 0.1669, 0.1684, 0.0533], ["Si", 0.3335, 0.5008, 0.0526], ["Si", 0.5002, 0.8337, 0.0529], ["Si", 0.4996, 0.3333, 0.053], ["Si", 0.6663, 0.6668, 0.0541], ["Si", 0.8329, 0.9998, 0.0536], ["Si", 0.6667, 0.1674, 0.0534], ["Si", 0.833, 0.4993, 0.0532], ["Si", 0.0003, 0.8338, 0.0539], ["Si", 0.9996, 0.3334, 0.0533], ["C", 0.1667, 0.5, 0.0665], ["C", 0.3333, 0.8333, 0.0665], ["C", 0.1667, 1.0, 0.0665], ["C", 0.3333, 0.3333, 0.0665], ["C", 0.5, 0.6667, 0.0665], ["C", 0.5, 0.1667, 0.0665], ["C", 0.6667, 0.5, 0.0665], ["C", 0.8333, 0.8333, 0.0665], ["C", 0.6667, 1.0, 0.0665], ["C", 0.8333, 0.3333, 0.0665], ["C", 0.0, 0.6667, 0.0665], ["C", 0.0, 0.1667, 0.0665], ["Si", 0.1667, 0.5, 0.1066], ["Si", 0.3333, 0.8333, 0.1066], ["Si", 0.1667, 1.0, 0.1066], ["Si", 0.3333, 0.3333, 0.1066], ["Si", 0.5, 0.6667, 0.1066], ["Si", 0.5, 0.1667, 0.1066], ["Si", 0.6667, 0.5, 0.1066], ["Si", 0.8333, 0.8333, 0.1066], ["Si", 0.6667, 1.0, 0.1066], ["Si", 0.8333, 0.3333, 0.1066], ["Si", 0.0, 0.6667, 0.1066], ["Si", 0.0, 0.1667, 0.1066], ["C", 0.1667, 0.6667, 0.1199], ["C", 0.3333, 0.0, 0.1199], ["C", 0.1667, 0.1667, 0.1199], ["C", 0.3333, 0.5, 0.1199], ["C", 0.5, 0.8333, 0.1199], ["C", 0.5, 0.3333, 0.1199], ["C", 0.6667, 0.6667, 0.1199], ["C", 0.8333, 0.0, 0.1199], ["C", 0.6667, 0.1667, 0.1199], ["C", 0.8333, 0.5, 0.1199], ["C", 0.0, 0.8333, 0.1199], ["C", 0.0, 0.3333, 0.1199], ["Si", 0.1667, 0.6667, 0.1599], ["Si", 0.3333, 0.0, 0.1599], ["Si", 0.1667, 0.1667, 0.1599], ["Si", 0.3333, 0.5, 0.1599], ["Si", 0.5, 0.8333, 0.1599], ["Si", 0.5, 0.3333, 0.1599], ["Si", 0.6667, 0.6667, 0.1599], ["Si", 0.8333, 0.0, 0.1599], ["Si", 0.6667, 0.1667, 0.1599], ["Si", 0.8333, 0.5, 0.1599], ["Si", 0.0, 0.8333, 0.1599], ["Si", 0.0, 0.3333, 0.1599], ["C", 1.0, 0.5, 0.1731], ["C", 0.1667, 0.8333, 0.1731], ["C", 0.0, 0.0, 0.1731], ["C", 0.1667, 0.3333, 0.1731], ["C", 0.3333, 0.6667, 0.1731], ["C", 0.3333, 0.1667, 0.1731], ["C", 0.5, 0.5, 0.1731], ["C", 0.6667, 0.8333, 0.1731], ["C", 0.5, 1.0, 0.1731], ["C", 0.6667, 0.3333, 0.1731], ["C", 0.8333, 0.6667, 0.1731], ["C", 0.8333, 0.1667, 0.1731], ["Si", 1.0, 0.5, 0.2132], ["Si", 0.1667, 0.8333, 0.2132], ["Si", 0.0, 0.0, 0.2132], ["Si", 0.1667, 0.3333, 0.2132], ["Si", 0.3333, 0.6667, 0.2132], ["Si", 0.3333, 0.1667, 0.2132], ["Si", 0.5, 0.5, 0.2132], ["Si", 0.6667, 0.8333, 0.2132], ["Si", 0.5, 1.0, 0.2132], ["Si", 0.6667, 0.3333, 0.2132], ["Si", 0.8333, 0.6667, 0.2132], ["Si", 0.8333, 0.1667, 0.2132], ["C", 0.1667, 0.6667, 0.2265], ["C", 0.3333, 0.0, 0.2265], ["C", 0.1667, 0.1667, 0.2265], ["C", 0.3333, 0.5, 0.2265], ["C", 0.5, 0.8333, 0.2265], ["C", 0.5, 0.3333, 0.2265], ["C", 0.6667, 0.6667, 0.2265], ["C", 0.8333, 0.0, 0.2265], ["C", 0.6667, 0.1667, 0.2265], ["C", 0.8333, 0.5, 0.2265], ["C", 0.0, 0.8333, 0.2265], ["C", 0.0, 0.3333, 0.2265], ["H", 0.1667, 0.6667, 0.2492], ["H", 0.3333, 0.0, 0.2492], ["H", 0.1667, 0.1667, 0.2492], ["H", 0.3333, 0.5, 0.2492], ["H", 0.5, 0.8333, 0.2492], ["H", 0.5, 0.3333, 0.2492], ["H", 0.6667, 0.6667, 0.2492], ["H", 0.8333, 0.0, 0.2492], ["H", 0.6667, 0.1667, 0.2492], ["H", 0.8333, 0.5, 0.2492], ["H", 0.0, 0.8333, 0.2492], ["H", 0.0, 0.3333, 0.2492], ["O", 0.8595, 0.1835, 0.6149], ["O", 0.8897, 0.1739, 0.8107], ["O", 0.351, 0.696, 0.7107], ["Si", 0.9911, 0.349, 0.6263], ["O", 0.467, 0.6741, 0.9106], ["O", 0.9478, 0.3144, 0.9241], ["Si", 0.9143, 0.7594, 0.6496], ["Al", 0.5466, 0.1686, 0.945], ["O", 0.0144, 0.5905, 0.7635], ["Si", 0.9804, 0.5293, 0.6726], ["Si", 0.1777, 0.2029, 0.6909], ["O", 0.8251, 0.6723, 0.9681], ["Al", 0.0751, 0.592, 0.7995], ["Al", 0.2617, 0.775, 0.6957], ["O", 0.1489, 0.3541, 0.9639], ["O", 0.6528, 0.2434, 0.79], ["O", 0.2907, 0.4825, 0.8514], ["Al", 0.2863, 0.1245, 0.8958], ["Si", 0.7039, 0.9293, 0.7501], ["Si", 0.2881, 0.1243, 0.8327], ["O", 0.325, 0.1689, 0.6155], ["O", 0.1414, 0.4604, 0.7426], ["O", 0.7156, 0.9226, 0.8327], ["Al", 0.497, 0.9966, 0.9021], ["O", 0.9413, 0.97, 0.867], ["Si", 0.562, 0.909, 0.8406], ["O", 0.1598, 0.8627, 0.9653], ["O", 0.2306, 0.5552, 0.7995], ["O", 0.6753, 0.8538, 0.6136], ["O", 0.4644, 0.2149, 0.8275], ["O", 0.3095, 0.1688, 0.7012], ["Si", 0.5369, 0.603, 0.7713], ["O", 0.8927, 0.2685, 0.7614], ["Al", 0.5594, 0.0364, 0.6577], ["O", 0.5604, 0.9569, 0.8725], ["O", 0.8541, 0.703, 0.6172], ["O", 0.3558, 0.6864, 0.9635], ["O", 0.9622, 0.4848, 0.7051], ["O", 0.865, 0.0439, 0.918], ["O", 0.8597, 0.0106, 0.767], ["O", 0.7533, 0.3629, 0.7437], ["O", 0.5183, 0.0151, 0.6194], ["O", 0.553, 0.1648, 0.6814], ["O", 0.6508, 0.3227, 0.9647], ["O", 0.5253, 0.0063, 0.8196], ["Si", 0.3597, 0.5862, 0.8237], ["Si", 0.0136, 0.7259, 0.7435], ["Al", 0.006, 0.061, 0.898], ["O", 0.4864, 0.3596, 0.6643], ["O", 0.3628, 0.8443, 0.9184], ["O", 0.7351, 0.0275, 0.6635], ["Si", 0.8996, 0.2923, 0.8334], ["O", 0.9049, 0.8393, 0.8187], ["Al", 0.492, 0.3438, 0.6291], ["O", 0.3075, 0.1464, 0.9649], ["O", 0.9889, 0.4865, 0.6117], ["O", 0.0117, 0.0951, 0.7027], ["O", 0.182, 0.2307, 0.8884], ["O", 0.4296, 0.7456, 0.8357], ["O", 0.1487, 0.6576, 0.6663], ["O", 0.3239, 0.6805, 0.6158], ["Al", 0.9693, 0.4387, 0.7391], ["Si", 0.8187, 0.862, 0.8451], ["O", 0.1369, 0.3498, 0.6151], ["O", 0.8322, 0.8528, 0.6613], ["Si", 0.8217, 0.1521, 0.9324], ["O", 0.0159, 0.0051, 0.9671], ["O", 0.0208, 0.8368, 0.7681], ["O", 0.5357, 0.5289, 0.9656], ["O", 0.3809, 0.8858, 0.6667], ["Al", 0.1539, 0.0499, 0.636], ["O", 0.8853, 0.6082, 0.6651], ["Si", 0.5926, 0.1791, 0.8212], ["O", 0.1929, 0.0169, 0.8078], ["Si", 0.6981, 0.4843, 0.7367], ["O", 0.6403, 0.046, 0.7532], ["O", 0.2729, 0.0507, 0.8633], ["O", 0.8475, 0.6351, 0.7302], ["Si", 0.7153, 0.2147, 0.7618], ["O", 0.1603, 0.1812, 0.6573], ["O", 0.6979, 0.7195, 0.8626], ["Al", 0.2913, 0.5212, 0.7184], ["O", 0.6772, 0.8122, 0.9662], ["O", 0.4894, 0.0192, 0.9669], ["O", 0.1914, 0.5506, 0.9224], ["O", 0.0953, 0.746, 0.814], ["O", 0.6394, 0.3322, 0.6151], ["Si", 0.1751, 0.3113, 0.8579], ["O", 0.2263, 0.236, 0.8347], ["Si", 0.1543, 0.003, 0.9534], ["Si", 0.9512, 0.1695, 0.7799], ["O", 0.1349, 0.0208, 0.9191], ["O", 0.7204, 0.9013, 0.718], ["O", 0.8195, 0.1493, 0.9667], ["O", 0.1229, 0.2528, 0.7798], ["O", 0.9609, 0.4466, 0.8194], ["O", 0.6356, 0.5308, 0.7643], ["O", 0.0798, 0.8854, 0.6547], ["O", 0.9578, 0.3773, 0.6582], ["Si", 0.0773, 0.4313, 0.9439], ["O", 0.732, 0.2426, 0.8431], ["O", 0.1405, 0.7881, 0.7206], ["O", 0.0086, 0.4994, 0.9656], ["O", 0.4383, 0.1318, 0.9127], ["O", 0.7163, 0.6761, 0.9208], ["O", 0.9904, 0.013, 0.6149], ["Si", 0.6857, 0.6712, 0.9537], ["O", 0.012, 0.2895, 0.8574], ["O", 0.3891, 0.514, 0.7522], ["O", 0.5722, 0.3899, 0.715], ["O", 0.6601, 0.1205, 0.9225], ["O", 0.4894, 0.4896, 0.6138], ["O", 0.4705, 0.5594, 0.8039], ["Al", 0.6185, 0.6951, 0.8948], ["Si", 0.05, 0.859, 0.8023], ["Al", 0.8363, 0.9774, 0.6898], ["O", 0.2387, 0.3703, 0.6991], ["Al", 0.812, 0.9751, 0.6343], ["O", 0.1911, 0.8445, 0.6138], ["Si", 0.3486, 0.6945, 0.9285], ["Al", 0.2693, 0.7756, 0.6377], ["O", 0.6065, 0.7757, 0.767], ["Si", 0.4798, 0.2624, 0.6902], ["Al", 0.2232, 0.4329, 0.7713]]}, "structure_after_r2scan": {"lattice_angstrom": [[9.228, 5.328, 0.0], [-9.228, 5.328, 0.0], [0.0, 0.0, 47.244]], "sites_fractional": [["Si", 0.998, 0.5002, 0.5776], ["Si", 0.1729, 0.8374, 0.579], ["Si", 0.9966, 0.9996, 0.5793], ["Si", 0.1653, 0.3367, 0.5801], ["Si", 0.3313, 0.669, 0.5813], ["Si", 0.3331, 0.1648, 0.5788], ["Si", 0.4973, 0.4982, 0.5804], ["Si", 0.6637, 0.8312, 0.5794], ["Si", 0.5067, 0.0023, 0.5839], ["Si", 0.6631, 0.333, 0.5807], ["Si", 0.8361, 0.6692, 0.582], ["Si", 0.8348, 0.1679, 0.5784], ["C", 0.1655, 0.6679, 0.5664], ["C", 0.3396, 0.002, 0.5669], ["C", 0.1652, 0.1676, 0.5675], ["C", 0.3323, 0.5024, 0.5675], ["C", 0.4988, 0.8344, 0.5676], ["C", 0.4975, 0.3322, 0.5659], ["C", 0.6677, 0.6656, 0.5677], ["C", 0.8321, 0.9998, 0.5662], ["C", 0.6677, 0.1675, 0.5677], ["C", 0.831, 0.5016, 0.5674], ["C", 0.0022, 0.835, 0.5674], ["C", 0.9999, 0.3339, 0.5651], ["Si", 0.1668, 0.6671, 0.5266], ["Si", 0.3357, 0.0005, 0.527], ["Si", 0.1664, 0.1671, 0.527], ["Si", 0.3331, 0.5006, 0.5273], ["Si", 0.4993, 0.8338, 0.5275], ["Si", 0.4995, 0.3329, 0.5267], ["Si", 0.6669, 0.6659, 0.5274], ["Si", 0.8331, 1.0, 0.5265], ["Si", 0.666, 0.1662, 0.5273], ["Si", 0.8322, 0.5004, 0.5271], ["Si", 0.0, 0.8332, 0.527], ["Si", 0.0, 0.3333, 0.526], ["C", 0.1667, 0.5, 0.5136], ["C", 0.3333, 0.8333, 0.5136], ["C", 0.1667, 1.0, 0.5136], ["C", 0.3333, 0.3333, 0.5136], ["C", 0.5, 0.6667, 0.5136], ["C", 0.5, 0.1667, 0.5136], ["C", 0.6667, 0.5, 0.5136], ["C", 0.8333, 0.8333, 0.5136], ["C", 0.6667, 1.0, 0.5136], ["C", 0.8333, 0.3333, 0.5136], ["C", 0.0, 0.6667, 0.5136], ["C", 0.0, 0.1667, 0.5136], ["Si", 0.1667, 0.5, 0.4735], ["Si", 0.3333, 0.8333, 0.4735], ["Si", 0.1667, 1.0, 0.4735], ["Si", 0.3333, 0.3333, 0.4735], ["Si", 0.5, 0.6667, 0.4735], ["Si", 0.5, 0.1667, 0.4735], ["Si", 0.6667, 0.5, 0.4735], ["Si", 0.8333, 0.8333, 0.4735], ["Si", 0.6667, 1.0, 0.4735], ["Si", 0.8333, 0.3333, 0.4735], ["Si", 0.0, 0.6667, 0.4735], ["Si", 0.0, 0.1667, 0.4735], ["C", 0.1667, 0.6667, 0.4601], ["C", 0.3333, 0.0, 0.4601], ["C", 0.1667, 0.1667, 0.4601], ["C", 0.3333, 0.5, 0.4601], ["C", 0.5, 0.8333, 0.4601], ["C", 0.5, 0.3333, 0.4601], ["C", 0.6667, 0.6667, 0.4601], ["C", 0.8333, 0.0, 0.4601], ["C", 0.6667, 0.1667, 0.4601], ["C", 0.8333, 0.5, 0.4601], ["C", 0.0, 0.8333, 0.4601], ["C", 0.0, 0.3333, 0.4601], ["Si", 0.1667, 0.6667, 0.4202], ["Si", 0.3333, 0.0, 0.4202], ["Si", 0.1667, 0.1667, 0.4202], ["Si", 0.3333, 0.5, 0.4202], ["Si", 0.5, 0.8333, 0.4202], ["Si", 0.5, 0.3333, 0.4202], ["Si", 0.6667, 0.6667, 0.4202], ["Si", 0.8333, 0.0, 0.4202], ["Si", 0.6667, 0.1667, 0.4202], ["Si", 0.8333, 0.5, 0.4202], ["Si", 0.0, 0.8333, 0.4202], ["Si", 0.0, 0.3333, 0.4202], ["C", 1.0, 0.5, 0.407], ["C", 0.1667, 0.8333, 0.407], ["C", 0.0, 0.0, 0.407], ["C", 0.1667, 0.3333, 0.407], ["C", 0.3333, 0.6667, 0.407], ["C", 0.3333, 0.1667, 0.407], ["C", 0.5, 0.5, 0.407], ["C", 0.6667, 0.8333, 0.407], ["C", 0.5, 1.0, 0.407], ["C", 0.6667, 0.3333, 0.407], ["C", 0.8333, 0.6667, 0.407], ["C", 0.8333, 0.1667, 0.407], ["Si", 1.0, 0.5, 0.3669], ["Si", 0.1667, 0.8333, 0.3669], ["Si", 0.0, 0.0, 0.3669], ["Si", 0.1667, 0.3333, 0.3669], ["Si", 0.3333, 0.6667, 0.3669], ["Si", 0.3333, 0.1667, 0.3669], ["Si", 0.5, 0.5, 0.3669], ["Si", 0.6667, 0.8333, 0.3669], ["Si", 0.5, 1.0, 0.3669], ["Si", 0.6667, 0.3333, 0.3669], ["Si", 0.8333, 0.6667, 0.3669], ["Si", 0.8333, 0.1667, 0.3669], ["C", 0.1667, 0.6667, 0.3535], ["C", 0.3333, 0.0, 0.3535], ["C", 0.1667, 0.1667, 0.3535], ["C", 0.3333, 0.5, 0.3535], ["C", 0.5, 0.8333, 0.3535], ["C", 0.5, 0.3333, 0.3535], ["C", 0.6667, 0.6667, 0.3535], ["C", 0.8333, 0.0, 0.3535], ["C", 0.6667, 0.1667, 0.3535], ["C", 0.8333, 0.5, 0.3535], ["C", 0.0, 0.8333, 0.3535], ["C", 0.0, 0.3333, 0.3535], ["H", 0.1667, 0.6667, 0.3309], ["H", 0.3333, 0.0, 0.3309], ["H", 0.1667, 0.1667, 0.3309], ["H", 0.3333, 0.5, 0.3309], ["H", 0.5, 0.8333, 0.3309], ["H", 0.5, 0.3333, 0.3309], ["H", 0.6667, 0.6667, 0.3309], ["H", 0.8333, 0.0, 0.3309], ["H", 0.6667, 0.1667, 0.3309], ["H", 0.8333, 0.5, 0.3309], ["H", 0.0, 0.8333, 0.3309], ["H", 0.0, 0.3333, 0.3309], ["Si", 0.9996, 0.4978, 0.9999], ["Si", 0.166, 0.8332, 0.0008], ["Si", 0.9992, 0.9984, 0.0017], ["Si", 0.1635, 0.3356, 0.9989], ["Si", 0.3389, 0.6695, 0.9979], ["Si", 0.3298, 0.1634, 0.0002], ["Si", 0.5044, 0.5019, 0.9997], ["Si", 0.6683, 0.8302, 0.0005], ["Si", 0.4986, 0.0007, 0.0002], ["Si", 0.6648, 0.3294, 0.9984], ["Si", 0.8347, 0.6662, 0.0025], ["Si", 0.8304, 0.1619, 0.0007], ["C", 0.1689, 0.6665, 0.0118], ["C", 0.3318, 0.9993, 0.014], ["C", 0.1661, 0.1695, 0.0128], ["C", 0.3344, 0.5004, 0.0116], ["C", 0.5018, 0.8341, 0.0124], ["C", 0.4983, 0.3312, 0.0119], ["C", 0.6668, 0.6652, 0.0151], ["C", 0.833, 0.9977, 0.0135], ["C", 0.6667, 0.1661, 0.0135], ["C", 0.8326, 0.4967, 0.0126], ["C", 0.0008, 0.8328, 0.0147], ["C", 0.9976, 0.331, 0.0133], ["Si", 0.1675, 0.6669, 0.0527], ["Si", 0.333, 0.9999, 0.0535], ["Si", 0.1668, 0.1678, 0.0532], ["Si", 0.3336, 0.5001, 0.0525], ["Si", 0.5002, 0.8332, 0.0529], ["Si", 0.4995, 0.3327, 0.0528], ["Si", 0.6663, 0.6664, 0.054], ["Si", 0.833, 0.9992, 0.0535], ["Si", 0.6668, 0.1669, 0.0532], ["Si", 0.8328, 0.4984, 0.053], ["Si", 0.0002, 0.8333, 0.054], ["Si", 0.9994, 0.3327, 0.0532], ["C", 0.1667, 0.5, 0.0665], ["C", 0.3333, 0.8333, 0.0665], ["C", 0.1667, 1.0, 0.0665], ["C", 0.3333, 0.3333, 0.0665], ["C", 0.5, 0.6667, 0.0665], ["C", 0.5, 0.1667, 0.0665], ["C", 0.6667, 0.5, 0.0665], ["C", 0.8333, 0.8333, 0.0665], ["C", 0.6667, 1.0, 0.0665], ["C", 0.8333, 0.3333, 0.0665], ["C", 0.0, 0.6667, 0.0665], ["C", 0.0, 0.1667, 0.0665], ["Si", 0.1667, 0.5, 0.1066], ["Si", 0.3333, 0.8333, 0.1066], ["Si", 0.1667, 1.0, 0.1066], ["Si", 0.3333, 0.3333, 0.1066], ["Si", 0.5, 0.6667, 0.1066], ["Si", 0.5, 0.1667, 0.1066], ["Si", 0.6667, 0.5, 0.1066], ["Si", 0.8333, 0.8333, 0.1066], ["Si", 0.6667, 1.0, 0.1066], ["Si", 0.8333, 0.3333, 0.1066], ["Si", 0.0, 0.6667, 0.1066], ["Si", 0.0, 0.1667, 0.1066], ["C", 0.1667, 0.6667, 0.1199], ["C", 0.3333, 0.0, 0.1199], ["C", 0.1667, 0.1667, 0.1199], ["C", 0.3333, 0.5, 0.1199], ["C", 0.5, 0.8333, 0.1199], ["C", 0.5, 0.3333, 0.1199], ["C", 0.6667, 0.6667, 0.1199], ["C", 0.8333, 0.0, 0.1199], ["C", 0.6667, 0.1667, 0.1199], ["C", 0.8333, 0.5, 0.1199], ["C", 0.0, 0.8333, 0.1199], ["C", 0.0, 0.3333, 0.1199], ["Si", 0.1667, 0.6667, 0.1599], ["Si", 0.3333, 0.0, 0.1599], ["Si", 0.1667, 0.1667, 0.1599], ["Si", 0.3333, 0.5, 0.1599], ["Si", 0.5, 0.8333, 0.1599], ["Si", 0.5, 0.3333, 0.1599], ["Si", 0.6667, 0.6667, 0.1599], ["Si", 0.8333, 0.0, 0.1599], ["Si", 0.6667, 0.1667, 0.1599], ["Si", 0.8333, 0.5, 0.1599], ["Si", 0.0, 0.8333, 0.1599], ["Si", 0.0, 0.3333, 0.1599], ["C", 1.0, 0.5, 0.1731], ["C", 0.1667, 0.8333, 0.1731], ["C", 0.0, 0.0, 0.1731], ["C", 0.1667, 0.3333, 0.1731], ["C", 0.3333, 0.6667, 0.1731], ["C", 0.3333, 0.1667, 0.1731], ["C", 0.5, 0.5, 0.1731], ["C", 0.6667, 0.8333, 0.1731], ["C", 0.5, 1.0, 0.1731], ["C", 0.6667, 0.3333, 0.1731], ["C", 0.8333, 0.6667, 0.1731], ["C", 0.8333, 0.1667, 0.1731], ["Si", 1.0, 0.5, 0.2132], ["Si", 0.1667, 0.8333, 0.2132], ["Si", 0.0, 0.0, 0.2132], ["Si", 0.1667, 0.3333, 0.2132], ["Si", 0.3333, 0.6667, 0.2132], ["Si", 0.3333, 0.1667, 0.2132], ["Si", 0.5, 0.5, 0.2132], ["Si", 0.6667, 0.8333, 0.2132], ["Si", 0.5, 1.0, 0.2132], ["Si", 0.6667, 0.3333, 0.2132], ["Si", 0.8333, 0.6667, 0.2132], ["Si", 0.8333, 0.1667, 0.2132], ["C", 0.1667, 0.6667, 0.2265], ["C", 0.3333, 0.0, 0.2265], ["C", 0.1667, 0.1667, 0.2265], ["C", 0.3333, 0.5, 0.2265], ["C", 0.5, 0.8333, 0.2265], ["C", 0.5, 0.3333, 0.2265], ["C", 0.6667, 0.6667, 0.2265], ["C", 0.8333, 0.0, 0.2265], ["C", 0.6667, 0.1667, 0.2265], ["C", 0.8333, 0.5, 0.2265], ["C", 0.0, 0.8333, 0.2265], ["C", 0.0, 0.3333, 0.2265], ["H", 0.1667, 0.6667, 0.2492], ["H", 0.3333, 0.0, 0.2492], ["H", 0.1667, 0.1667, 0.2492], ["H", 0.3333, 0.5, 0.2492], ["H", 0.5, 0.8333, 0.2492], ["H", 0.5, 0.3333, 0.2492], ["H", 0.6667, 0.6667, 0.2492], ["H", 0.8333, 0.0, 0.2492], ["H", 0.6667, 0.1667, 0.2492], ["H", 0.8333, 0.5, 0.2492], ["H", 0.0, 0.8333, 0.2492], ["H", 0.0, 0.3333, 0.2492], ["O", 0.8582, 0.1797, 0.6139], ["O", 0.8913, 0.1236, 0.8089], ["O", 0.3513, 0.6604, 0.7094], ["Si", 0.9918, 0.3378, 0.6255], ["O", 0.4603, 0.6472, 0.9108], ["O", 0.95, 0.3045, 0.9236], ["Si", 0.9097, 0.7271, 0.6499], ["Al", 0.5555, 0.1573, 0.9443], ["O", 0.0219, 0.5499, 0.7632], ["Si", 0.9814, 0.5051, 0.673], ["Si", 0.184, 0.168, 0.6898], ["O", 0.8272, 0.6704, 0.9682], ["Al", 0.0806, 0.5472, 0.7991], ["Al", 0.2661, 0.746, 0.6955], ["O", 0.1486, 0.3473, 0.964], ["O", 0.6566, 0.1981, 0.7891], ["O", 0.2946, 0.4381, 0.8501], ["Al", 0.2863, 0.0891, 0.896], ["Si", 0.713, 0.8881, 0.7493], ["Si", 0.2922, 0.0779, 0.8331], ["O", 0.3281, 0.1581, 0.6143], ["O", 0.1486, 0.4212, 0.7417], ["O", 0.7208, 0.8824, 0.8337], ["Al", 0.5067, 0.9787, 0.9015], ["O", 0.9389, 0.9254, 0.869], ["Si", 0.5664, 0.8684, 0.8411], ["O", 0.1591, 0.8514, 0.9659], ["O", 0.2391, 0.5165, 0.7987], ["O", 0.6725, 0.8395, 0.6132], ["O", 0.4673, 0.1665, 0.8267], ["O", 0.317, 0.1374, 0.7012], ["Si", 0.5442, 0.5626, 0.7709], ["O", 0.9003, 0.2276, 0.7601], ["Al", 0.5628, 0.0126, 0.6565], ["O", 0.5644, 0.9232, 0.8726], ["O", 0.8551, 0.6833, 0.617], ["O", 0.3552, 0.6762, 0.9634], ["O", 0.9705, 0.4585, 0.7054], ["O", 0.8737, 0.0343, 0.9176], ["O", 0.8718, 0.97, 0.7648], ["O", 0.7594, 0.3219, 0.7431], ["O", 0.5198, 0.0053, 0.6189], ["O", 0.5626, 0.141, 0.6806], ["O", 0.651, 0.3132, 0.9639], ["O", 0.5294, 0.9597, 0.8186], ["Si", 0.3665, 0.5461, 0.8231], ["Si", 0.0193, 0.6869, 0.7445], ["Al", 0.0058, 0.0288, 0.8986], ["O", 0.4889, 0.3333, 0.6642], ["O", 0.3689, 0.8294, 0.9175], ["O", 0.74, 0.0014, 0.6632], ["Si", 0.9023, 0.2427, 0.8316], ["O", 0.9064, 0.7912, 0.821], ["Al", 0.4882, 0.3288, 0.6287], ["O", 0.3041, 0.137, 0.9646], ["O", 0.9923, 0.4797, 0.6121], ["O", 0.0159, 0.0648, 0.7015], ["O", 0.1859, 0.1931, 0.8872], ["O", 0.4367, 0.703, 0.8364], ["O", 0.147, 0.6379, 0.6661], ["O", 0.3168, 0.6783, 0.6151], ["Al", 0.9773, 0.4009, 0.7384], ["Si", 0.8188, 0.817, 0.8467], ["O", 0.138, 0.3392, 0.6148], ["O", 0.8286, 0.8205, 0.6612], ["Si", 0.8293, 0.1411, 0.9323], ["O", 0.0161, 0.9971, 0.9668], ["O", 0.0214, 0.7906, 0.77], ["O", 0.5378, 0.5263, 0.9653], ["O", 0.381, 0.8646, 0.6666], ["Al", 0.1578, 0.0096, 0.634], ["O", 0.8785, 0.5751, 0.6654], ["Si", 0.5961, 0.1325, 0.8202], ["O", 0.1946, 0.9658, 0.8091], ["Si", 0.7049, 0.445, 0.7368], ["O", 0.6495, 0.0045, 0.7526], ["O", 0.2779, 0.0098, 0.8642], ["O", 0.8534, 0.5975, 0.7311], ["Si", 0.7228, 0.1735, 0.761], ["O", 0.171, 0.1415, 0.6565], ["O", 0.6908, 0.6754, 0.8633], ["Al", 0.2971, 0.4866, 0.717], ["O", 0.6783, 0.8106, 0.966], ["O", 0.491, 0.0102, 0.9665], ["O", 0.1884, 0.5407, 0.9222], ["O", 0.0939, 0.6944, 0.8153], ["O", 0.6399, 0.3265, 0.6144], ["Si", 0.1794, 0.2679, 0.8564], ["O", 0.2314, 0.191, 0.8338], ["Si", 0.1535, 0.9907, 0.9541], ["Si", 0.9595, 0.1281, 0.7783], ["O", 0.1347, 0.9928, 0.9195], ["O", 0.7249, 0.8598, 0.7171], ["O", 0.8227, 0.1422, 0.9664], ["O", 0.1312, 0.2147, 0.7787], ["O", 0.9638, 0.3938, 0.8164], ["O", 0.6396, 0.4863, 0.7647], ["O", 0.0749, 0.8494, 0.6559], ["O", 0.9613, 0.3576, 0.6579], ["Si", 0.0757, 0.4225, 0.9441], ["O", 0.7365, 0.1959, 0.8417], ["O", 0.1475, 0.7564, 0.7218], ["O", 0.0061, 0.4913, 0.9653], ["O", 0.4467, 0.1153, 0.9117], ["O", 0.7215, 0.6759, 0.9213], ["O", 0.9885, 0.9922, 0.6151], ["Si", 0.6881, 0.6698, 0.9541], ["O", 0.0154, 0.2424, 0.8555], ["O", 0.3983, 0.4794, 0.7511], ["O", 0.5808, 0.3584, 0.7145], ["O", 0.6669, 0.1052, 0.9217], ["O", 0.4854, 0.4764, 0.614], ["O", 0.4768, 0.5193, 0.8033], ["Al", 0.6129, 0.6708, 0.8951], ["Si", 0.0499, 0.809, 0.8042], ["Al", 0.8395, 0.9479, 0.6892], ["O", 0.2449, 0.3362, 0.6976], ["Al", 0.8131, 0.9419, 0.6346], ["O", 0.1952, 0.8576, 0.6139], ["Si", 0.3481, 0.6785, 0.9286], ["Al", 0.2595, 0.7663, 0.6378], ["O", 0.6178, 0.7355, 0.7665], ["Si", 0.4857, 0.2343, 0.6894], ["Al", 0.2325, 0.3946, 0.7701]]}, "definitions": "The barrier for holes is the channel's valence edge less the insulator's, and that for electrons is the insulator's conduction edge less the channel's. By our own rule, the glass's valence edge passes over one filled level for every 20 anions, which in oxides usually puts it 0.2 to 0.7 eV under the highest, and with nitrogen can put it further. Its conduction edge passes over up to as many empty levels that are spread over fewer than ten atoms.", "run_times": ["r²SCAN and HSE06 on the channel's crystal (8 atoms): 8 s on 16 vCPUs (Intel Xeon).", "melt, quench and vibrations of the glass with PET-MAD, 6 runs (112 atoms): 2,626 to 3,510 s each on 4 vCPUs (AMD EPYC).", "r²SCAN relaxation of the glass in the DFT code, 6 runs (112 atoms): 91 to 248 s each on 16 vCPUs (AMD EPYC, Intel Xeon).", "levels of the glass in the DFT code, once with HSE06 and twice with dielectric-dependent PBE0, 6 runs (112 atoms): 170 to 353 s each on 16 vCPUs (AMD EPYC, Intel Xeon).", "melt and quench of the insulator on the channel with PET-MAD, 10 runs (292 atoms): 767 to 2,076 s each on 16 vCPUs (AMD EPYC, Intel Xeon).", "r²SCAN relaxation of the stack in the DFT code, 10 runs (388 atoms): 152 to 309 s each on 16 vCPUs (AMD EPYC)."]}